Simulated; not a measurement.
{"formula": "BaCuFeAmO5", "space_group": "P4mm", "property": "effective masses", "method": {"name": "r²SCAN+U without spin–orbit coupling or phonons, as the bare bands' conductivity masses, averaged over each edge's carriers at 300 K", "program": "The DFT code and BoltzTraP2 26.3.1", "known_error": "Our tests don't cover masses that fail their checks, or that are from a gap under 0.1 eV."}, "notes": ["Values are capped at 50 mₑ. A heavier mass is only rough, and the interpolation's noise can make it far too light.", "These masses can depend strongly on the U, and with the same U two codes differed by a quarter in one of our tests. Real carriers in such a crystal may hop as small polarons, which are left out.", "In reality an actinide's 5f bands are much changed by spin–orbit coupling and by correlation, which are left out, so the figures for any edge that is made of them are only a rough guide.", "The remaining notes are on the crystal's structure and ground state.", "Nearly all the compounds of Am from which the hull is built are copies of like elements' compounds, so a missing competing phase is likelier than usual.", "r²SCAN binds monovalent Cu in oxides too weakly against divalent Cu and the metal, by about 0.1 eV for each Cu atom in our test against measurement. So it makes Cu₂O unstable against CuO and Cu, though the real one is stable.", "A partly filled 5f shell has several states in r²SCAN, and a calculation can end in one that is up to 0.1 eV per atom above the lowest, with another gap and another ranking of the magnetic orders. In our tests against measurement, r²SCAN bound trivalent americium too weakly, by about 0.8 eV for each Am atom, and tetravalent by 0.4. So it can make americium divalent where it really isn't.", "The ground state's moments on americium are the spins alone, without the orbital moments that spin–orbit coupling brings. In trivalent americium, the usual kind, the orbital moment cancels the spin, so americium may really have no moment.", "r²SCAN puts the filled 5f levels of americium too high and the empty ones too low, so the real gap may be much wider than r²SCAN's, as it was by 1.5 to 2 eV in our tests of three dioxides.", "r²SCAN+U can choose the wrong magnetic order, or give one to a crystal that really has none."], "caution": "Some of these results are doubtful; see the notes after them.", "values": {"electron_mass_mₑ": null, "hole_mass_mₑ": null}, "structure": {"cell": {"a": 3.903, "c": 7.792}, "sites": [["Ba", "1a", 0, 0, 0], ["Cu", "1b", 0.5, 0.5, 0.2569], ["Fe", "1b", 0.5, 0.5, 0.7184], ["Am", "1a", 0, 0, 0.4685], ["O", "1b", 0.5, 0.5, 0.9555], ["O", "2c", 0.5, 0, 0.278], ["O", "2c", 0.5, 0, 0.6558]], "relaxed_in": "r²SCAN+U (U = 2.5 eV on Fe)", "starting_structure": "a guess, made by putting other elements into another crystal's structure, with its cell estimated from like compounds, by learned potentials and a fit to DFT's volumes"}, "ground_state": {"method": "r²SCAN+U", "program": "dft", "energy_above_hull_meV_per_atom": 18, "magnetic_order": "antiferromagnetic"}, "notes_on_the_results": {"notes": ["Carrier masses, by BoltzTraP2 on the DFT code's bands in r²SCAN+U without spin–orbit coupling, whose gap is 0.06 eV. They are averaged over the carriers in all of a band edge's valleys at 300 K, with one relaxation time, and over magnetic domains. The figures in these notes are only a guide, and aren't given as values.", "Electrons: 1.64 mₑ in the ab plane and 64 along c, with a harmonic mean of 2.43. Their density-of-states mass, with all bands and valleys, is 4.06 mₑ. At the edge's own wavevector, the next band of its spin lies 0.93 eV higher. Among the states within 0.1 eV of the edge, that vertical distance falls to about 0.77 eV.", "Holes: 2.97 mₑ in the ab plane and 340 along c, with a harmonic mean of 4.43. Their density-of-states mass, with all bands and valleys, is 5.62 mₑ. At the edge's own wavevector, the next band of its spin lies 0.25 eV lower. Among the states within 0.1 eV of the edge, that vertical distance falls to about 0.02 eV.", "The magnetic cell is twice as large as the crystal's primitive cell. That folds the bands, so the next band can be the same one, brought from another wavevector.", "With a gap under 0.1 eV the masses are unsure, since a slight error in the levels could close it, or change a light mass greatly."]}, "run_times": {"this_property": ["r²SCAN+U single point with band energies, 5 runs (18 atoms, 392 k-points, spin-polarised): from 2.1 min (bands at 283 k-points) to 8.1 min (bands at 320 k-points) on 16 vCPUs, summing to 27 min.", "BoltzTraP2, band interpolation and Boltzmann transport (18 atoms, 8 bands, 550 irreducible k-points): 7 s on 4 vCPUs (AMD EPYC).", "Together these used 7.2 vCPU-hours."]}}